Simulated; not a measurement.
{"formula": "Ca2YbAsCl3", "space_group": "P4/mmm", "property": "band gap", "method": {"name": "HSE06, without phonons or spin–orbit coupling, but for the values that name the coupling", "program": "dft", "known_error": "In our tests on two compounds of divalent ytterbium, HSE06's gap without spin–orbit coupling was 0.3 and 0.85 eV narrower than the measured one."}, "notes": ["The change that spin–orbit coupling makes to the gap is from HSE06 made self-consistent with it.", "HSE06 puts ytterbium's filled 4f levels too high, so a gap that starts from them is too narrow, and far too narrow with the coupling.", "The remaining notes are on the crystal's structure and ground state.", "r²SCAN binds trivalent Yb too weakly, by about 0.6 eV for each Yb atom beyond its usual error, and divalent YbCl₂ by 0.4, in our tests against measurement.", "r²SCAN puts ytterbium's filled 4f states too high, so the real gap may be much wider than r²SCAN's."], "structure": {"cell": {"a": 5.691, "c": 5.688}, "sites": [["Ca", "2e", 0, 0.5, 0.5], ["Yb", "1a", 0, 0, 0], ["As", "1b", 0, 0, 0.5], ["Cl", "1d", 0.5, 0.5, 0.5], ["Cl", "2f", 0, 0.5, 0]], "relaxed_in": "r²SCAN+rVV10", "starting_structure": "a calculated one from the Open Quantum Materials Database"}, "values": {"band_gap_eV": 1.8, "gap_type": "direct", "valence_top_at": "Γ", "conduction_bottom_at": "Γ", "least_direct_gap_eV": 1.8, "band_gap_with_spin_orbit_eV": 1.39, "least_direct_gap_with_spin_orbit_eV": 1.39}, "ground_state": {"method": "r²SCAN+rVV10", "program": "dft", "energy_above_hull_meV_per_atom": 8, "band_gap_eV": 0.19, "band_gap_with_spin_orbit_eV": 0.0, "magnetic_order": "none"}, "notes_on_the_results": {"notes": ["The remaining notes are on the crystal's structure and ground state.", "Spin–orbit coupling takes the ground state's density of states at the Fermi level from 0.00 to 1.55 per eV per atom."]}, "run_times": {"this_property": ["HSE06 single point with band energies (7 atoms, 5×5×5 k-mesh, bands at 5 k-points): 1.8 min on 16 vCPUs (Intel Xeon).", "HSE06+SOC single point with band energies (7 atoms, 5×5×5 k-mesh, bands at 1 k-point): 5.0 min on 16 vCPUs (Intel Xeon).", "Together these used 1.8 vCPU-hours."]}}